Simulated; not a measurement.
{"formula": "Ag2HgIrF8", "space_group": "P2/m", "property": "magnetic ordering temperature, exchange couplings and magnons", "method": {"name": "r²SCAN fit to collinear orders' energies, with a classical Monte Carlo", "program": "The DFT code and UppASD 6.0.2", "known_error": "On insulators in our tests, it came within a quarter of the measured ordering temperature for 8 of 17, and was mostly too high."}, "notes": ["The couplings are from the energies of collinear orders, with the relaxed crystal held. 14 runs were made, in cells of up to 24 atoms. The k-meshes have 48 to 72 points.", "The magnons are from linear spin-wave theory without anisotropy.", "The Curie–Weiss temperature is much rougher than an ordering temperature, and can have the wrong sign where couplings compete.", "A coupling's neighbours are the number of such pairs that an atom of its first site has, on average.", "With the same couplings, quantum spins S would have mean-field and Curie–Weiss temperatures (S + 1)/S times as large as these classical ones.", "The values leave out spin–orbit coupling.", "The remaining notes are on the crystal's structure and ground state.", "The magnetic orders were compared without spin–orbit coupling, which is strong on Ir, and can change which is lowest.", "r²SCAN can choose the wrong magnetic order, or give one to a crystal that really has none."], "caution": "The crystal's structure or ground state is in some doubt; see the notes after the results.", "structure": {"cell": {"a": 4.664, "b": 7.41, "c": 5.331, "beta": 94.24}, "sites": [["Ag", "2i", 0, 0.2574, 0], ["Hg", "1g", 0.5, 0, 0.5], ["Ir", "1h", 0.5, 0.5, 0.5], ["F", "2m", 0.1406, 0, 0.2514], ["F", "2n", 0.1502, 0.5, 0.2823], ["F", "4o", 0.3771, 0.3014, 0.7115]], "relaxed_in": "r²SCAN", "starting_structure": "a calculated one from the Alexandria database"}, "values": {"neel_temperature_K": 17, "mean_field_temperature_K": 26, "curie_weiss_temperature_K": -26, "model_keeps_the_order": true, "magnon_bandwidth_meV": 14, "fastest_magnon_speed_km_per_s": 11, "slowest_magnon_speed_km_per_s": 4.1, "mean_spins_with_what_they_induce_μB": {"Ir": 1.0}, "chief_couplings": [{"pair": "Ir–Ir", "distance_Å": 4.66, "neighbours": 2, "spins": "opposed", "J_meV": -1.1}, {"pair": "Ir–Ir", "distance_Å": 5.33, "neighbours": 2, "spins": "parallel", "J_meV": 0.01}, {"pair": "Ir–Ir", "distance_Å": 6.82, "neighbours": 2, "spins": "opposed", "J_meV": -2.0}, {"pair": "Ir–Ir", "distance_Å": 7.41, "neighbours": 2, "spins": "opposed", "J_meV": -0.31}, {"pair": "Ir–Ir", "distance_Å": 8.76, "neighbours": 4, "spins": "parallel", "J_meV": -0.01}]}, "ground_state": {"method": "r²SCAN", "program": "dft", "energy_above_hull_meV_per_atom": 12, "magnetic_order": "antiferromagnetic"}, "notes_on_the_results": {"notes": ["They are fitted to E = −Σ J e·e over pairs of unit vectors, so a positive J favours parallel spins. There are 6 couplings, out to 9.1 Å, which take in those of longer bonds. Of the couplings, 1 is too small to tell from none, and taken as none. The fit has no separate term for one bond within that reach, at 7.34 Å, so its coupling is either missing or taken in by others. The fit misses the energies by 0.01 meV per spin, where those energies span 6.8 meV per spin.", "All of one atom's couplings add up to: Ir +6.82 meV. In such a sum each counts as positive where it favours this order. In the model, parallel spins lie 6.8 meV per spin above this order, with the structure held.", "In the model this order is stable against every small turn, so no spiral, canting or other order lies lower.", "The remaining notes are on the crystal's structure and ground state.", "The ground state's band edges weren't searched for again with spin–orbit coupling, so its gap with that may be too wide.", "Without a U, the gap in r²SCAN of a compound with moments on an open d shell can be several times too narrow.", "Spin–orbit coupling takes the ground state's largest spin moment from 0.45 to 0.30 μB."]}, "run_times": {"this_property": ["r²SCAN single point, 14 runs (24 atoms, spin-polarised): from 7 s to 30 s (both of those: 60 k-points) on 16 vCPUs, summing to 3.8 min.", "UppASD, classical Heisenberg Monte Carlo temperature scan with the model's ground state and spin waves (2 spins and 12 couplings per cell, supercells of some thousands of spins): 26 s on 16 vCPUs (AMD EPYC).", "Together these used 68 vCPU-minutes."]}}